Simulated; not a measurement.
{"formula": "In2Sn3Br8", "space_group": "C2/m", "property": "orbital make-up of the electronic states", "method": {"name": "r²SCAN+rVV10, with Löwdin's projections of the states", "program": "our DFT code", "known_error": "In our tests on 61 crystals, our DFT code and VASP agreed within 0.05 eV on a centre and 1 point on a share nine times in ten, but another choice of orbitals often changes a share by 10 to 60% of itself, and typically moves a centre by 0.1 eV, or by 0.3 for an early metal's d and 0.7 for a metal's p."}, "notes": ["Our DFT code projects the states on free atoms' orbitals, made orthogonal by Löwdin's method, and our own script averages over energy, so counts and shares are approximate.", "A shell's centre is the mean energy of the middle 80% of its filled states, over all its element's atoms, and its marks are the means around their 10% and 90% points. Its count includes its share of the bonds, so a formally empty shell has one too.", "Energies are from the valence-band top, and states are counted down to −17 eV. A shell may have gaps between its marks, so its centre is a mean and needn't be a level. Weight in a distant band can pull a mark far out, and the centre too.", "The shares of the highest filled and the lowest empty state are means over any states that are degenerate with them. Those within 0.3 eV can differ, since a flatter band nearby can outweigh that state.", "The rest of the states lies in shells that aren't named, such as most elements' outer s, or in no orbital, as between the atoms.", "These states are calculated without spin–orbit coupling, which would split Br 4p, In 5p and Sn 5p.", "The remaining notes are on the crystal's structure and ground state.", "The gap of a halide in r²SCAN+rVV10 is typically 25 to 35% too narrow, by our tests."], "caution": "The crystal's structure or ground state is in some doubt; see the notes after the results.", "values": {"filled_shells": {"In 5s": {"electrons_per_atom": 1.9, "centre_eV": -2.76, "lower_mark_eV": -5.1, "upper_mark_eV": -0.4}, "In 5p": {"electrons_per_atom": 0.9, "centre_eV": null, "lower_mark_eV": null, "upper_mark_eV": -1.5}, "Sn 5s": {"electrons_per_atom": 1.9, "centre_eV": -5.58, "lower_mark_eV": -7.9, "upper_mark_eV": -0.8}, "Sn 5p": {"electrons_per_atom": 1.5, "centre_eV": null, "lower_mark_eV": null, "upper_mark_eV": -2.2}, "Br 4p": {"electrons_per_atom": 5.3, "centre_eV": -2.83, "lower_mark_eV": -4.7, "upper_mark_eV": -1.4}}, "shares_within_0.3_eV_of_the_valence_band_top_percent": {"Br 4p": 51, "In 5s": 31, "Sn 5s": 11, "Sn 5p": 3, "In 5p": 3, "the rest": 2}, "shares_within_0.3_eV_of_the_conduction_band_bottom_percent": {"Sn 5p": 45, "In 5p": 34, "Br 4p": 8, "Sn 5s": 2, "In 5s": 1, "the rest": 10}, "shares_of_the_highest_filled_state_percent": {"Br 4p": 50, "In 5s": 31, "Sn 5s": 10, "Sn 5p": 4, "In 5p": 3, "the rest": 1}, "shares_of_the_lowest_empty_state_percent": {"Sn 5p": 43, "In 5p": 43, "Br 4p": 2, "the rest": 11}}, "structure": {"cell": {"a": 14.432, "b": 7.937, "c": 8.073, "beta": 89.76}, "sites": [["In", "4i", 0.2804, 0, 0.9772], ["Sn", "2a", 0, 0, 0], ["Sn", "4h", 0, 0.2368, 0.5], ["Br", "4i", 0.1395, 0, 0.2725], ["Br", "4i", 0.3849, 0, 0.6076], ["Br", "8j", 0.1091, 0.2517, 0.8068]], "relaxed_in": "r²SCAN+rVV10", "starting_structure": "a calculated one from the Alexandria database"}, "ground_state": {"method": "r²SCAN+rVV10", "program": "our DFT code", "energy_above_hull_meV_per_atom": 72, "magnetic_order": "none"}, "notes_on_the_results": {"notes": ["Part of In 5p lies far down, among the s bands, which pull its lower mark down to −15.1 eV, and can pull its centre too, which comes out at −4.97 eV, so neither is given as a value.", "Part of Sn 5p lies far down, among the s bands, which pull its lower mark down to −14.3 eV, and can pull its centre too, which comes out at −4.65 eV, so neither is given as a value.", "The remaining notes are on the crystal's structure and ground state.", "The crystal's relaxation moved far from the starting structure."]}, "run_times": {"this_property": ["Our DFT code, r²SCAN+rVV10 single point with density of states (13 atoms, 48 k-points, 448-point k-mesh for the density of states): 48 s on 16 vCPUs (Intel Xeon)."]}}